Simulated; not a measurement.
{"formula": "NiP4O11", "space_group": "P2_1/c", "property": "infrared spectrum", "method": {"name": "r²SCAN+U (U = 2.4 eV on Ni), from the harmonic vibrations at Γ and the Born charges, with those charges from Berry phases, and with the electronic permittivity in HSE06", "program": "dft", "known_error": "In our tests of r²SCAN on 200 measured infrared and Raman lines of 41 crystals, half of the frequencies were within 1.6% and nine in ten within 7%, soft ones worst, but no intensity was compared with a measurement; none of those tests was on a magnet."}, "notes": ["In our tests HSE06's electronic permittivity was 5% below the measured one in MnO, and 7 to 25% below PBEsol+U's in four oxides.", "By symmetry, the optical modes are 48Ag + 48Bg, seen in Raman spectra alone; and 47Au + 46Bu, seen in infrared spectra alone.", "Only a few kinds of bond are examined in naming a mode's motion, so it may also stretch others.", "The lines are at their harmonic, transverse frequencies. Stability away from Γ wasn't calculated. Intensities are areas, averaged over directions and for a mole of the formula as it's written. A relative one has the largest as 100, and is null where symmetry forbids the line. Brackets give the direction of the field that is absorbed. Only the main shares of the kinetic energy are given.", "The remaining notes are on the crystal's structure and ground state.", "In our tests on oxides of divalent Mn or Ni, the gap in r²SCAN with a U was mostly too narrow, by up to 1.8 eV.", "r²SCAN+U can choose the wrong magnetic order, or give one to a crystal that really has none."], "caution": "The crystal's structure or ground state is in some doubt; see the notes after the results.", "values": {"infrared_active_lines": 93, "strongest_line_cm-1": 951, "its_intensity_km_per_mol": 1301, "total_intensity_km_per_mol": 11484, "highest_polar_longitudinal_frequency_cm-1": 1407, "lines": [{"frequency_cm-1": 68, "symmetry": "Bg", "relative_intensity": null, "raman_active": true, "kinetic_energy": "O 65%, P 24%"}, {"frequency_cm-1": 74, "symmetry": "Ag", "relative_intensity": null, "raman_active": true, "kinetic_energy": "O 66%, P 24%"}, {"frequency_cm-1": 78, "symmetry": "Au (∥ b)", "relative_intensity": 0, "raman_active": false, "kinetic_energy": "O 59%, P 27%"}, {"frequency_cm-1": 82, "symmetry": "Ag", "relative_intensity": null, "raman_active": true, "kinetic_energy": "O 65%, Ni 18%, P 17%"}, {"frequency_cm-1": 86, "symmetry": "Bu (⊥ b)", "relative_intensity": 0, "raman_active": false, "kinetic_energy": "O 71%, P 20%"}, {"frequency_cm-1": 87, "symmetry": "Ag", "relative_intensity": null, "raman_active": true, "kinetic_energy": "O 66%, P 18%, Ni 16%"}, {"frequency_cm-1": 93, "symmetry": "Au (∥ b)", "relative_intensity": 0, "raman_active": false, "kinetic_energy": "O 58%, P 28%"}, {"frequency_cm-1": 95, "symmetry": "Bg", "relative_intensity": null, "raman_active": true, "kinetic_energy": "O 72%, P 19%"}, {"frequency_cm-1": 97, "symmetry": "Bu (⊥ b)", "relative_intensity": 0, "raman_active": false, "kinetic_energy": "O 74%, P 18%"}, {"frequency_cm-1": 99, "symmetry": "Bg", "relative_intensity": null, "raman_active": true, "kinetic_energy": "O 67%, P 25%"}, {"frequency_cm-1": 105, "symmetry": "Bg", "relative_intensity": null, "raman_active": true, "kinetic_energy": "O 74%, P 18%"}, {"frequency_cm-1": 111, "symmetry": "Ag", "relative_intensity": null, "raman_active": true, "kinetic_energy": "O 71%, P 29%"}, {"frequency_cm-1": 113, "symmetry": "Au (∥ b)", "relative_intensity": 0, "raman_active": false, "kinetic_energy": "O 87%"}, {"frequency_cm-1": 118, "symmetry": "Ag", "relative_intensity": null, "raman_active": true, "kinetic_energy": "O 67%, P 26%"}, {"frequency_cm-1": 119, "symmetry": "Bu (⊥ b)", "relative_intensity": 0, "raman_active": false, "kinetic_energy": "O 78%, P 18%"}, {"frequency_cm-1": 120, "symmetry": "Bg", "relative_intensity": null, "raman_active": true, "kinetic_energy": "O 61%, P 26%"}, {"frequency_cm-1": 120, "symmetry": "Au (∥ b)", "relative_intensity": 0, "raman_active": false, "kinetic_energy": "O 70%, P 25%"}, {"frequency_cm-1": 125, "symmetry": "Ag", "relative_intensity": null, "raman_active": true, "kinetic_energy": "O 71%, P 24%"}, {"frequency_cm-1": 138, "symmetry": "Ag", "relative_intensity": null, "raman_active": true, "kinetic_energy": "O 67%, P 26%"}, {"frequency_cm-1": 139, "symmetry": "Au (∥ b)", "relative_intensity": 0, "raman_active": false, "kinetic_energy": "O 76%, P 20%"}, {"frequency_cm-1": 141, "symmetry": "Bu (⊥ b)", "relative_intensity": 0, "raman_active": false, "kinetic_energy": "O 80%, P 16%"}, {"frequency_cm-1": 142, "symmetry": "Bg", "relative_intensity": null, "raman_active": true, "kinetic_energy": "O 81%, P 15%"}, {"frequency_cm-1": 148, "symmetry": "Bg", "relative_intensity": null, "raman_active": true, "kinetic_energy": "O 69%, P 19%"}, {"frequency_cm-1": 151, "symmetry": "Au (∥ b)", "relative_intensity": 0, "raman_active": false, "kinetic_energy": "O 63%, P 22%, Ni 15%"}, {"frequency_cm-1": 151, "symmetry": "Bg", "relative_intensity": null, "raman_active": true, "kinetic_energy": "O 57%, P 27%, Ni 16%"}, {"frequency_cm-1": 152, "symmetry": "Bu (⊥ b)", "relative_intensity": 0, "raman_active": false, "kinetic_energy": "O 80%, P 18%"}, {"frequency_cm-1": 157, "symmetry": "Ag", "relative_intensity": null, "raman_active": true, "kinetic_energy": "O 67%, Ni 19%"}, {"frequency_cm-1": 164, "symmetry": "Au (∥ b)", "relative_intensity": 0, "raman_active": false, "kinetic_energy": "O 73%, P 21%"}, {"frequency_cm-1": 164, "symmetry": "Bg", "relative_intensity": null, "raman_active": true, "kinetic_energy": "O 56%, Ni 26%, P 19%"}, {"frequency_cm-1": 171, "symmetry": "Au (∥ b)", "relative_intensity": 0, "raman_active": false, "kinetic_energy": "O 74%, P 15%"}, {"frequency_cm-1": 172, "symmetry": "Bu (⊥ b)", "relative_intensity": 0, "raman_active": false, "kinetic_energy": "O 68%, P 19%"}, {"frequency_cm-1": 185, "symmetry": "Ag", "relative_intensity": null, "raman_active": true, "kinetic_energy": "O 44%, Ni 42%"}, {"frequency_cm-1": 189, "symmetry": "Bg", "relative_intensity": null, "raman_active": true, "kinetic_energy": "O 77%, P 16%"}, {"frequency_cm-1": 192, "symmetry": "Au (∥ b)", "relative_intensity": 0, "raman_active": false, "kinetic_energy": "O 55%, Ni 30%"}, {"frequency_cm-1": 194, "symmetry": "Bu (⊥ b)", "relative_intensity": 0, "raman_active": false, "kinetic_energy": "O 83%"}, {"frequency_cm-1": 197, "symmetry": "Ag", "relative_intensity": null, "raman_active": true, "kinetic_energy": "O 69%, P 25%"}, {"frequency_cm-1": 200, "symmetry": "Bg", "relative_intensity": null, "raman_active": true, "kinetic_energy": "O 47%, Ni 37%, P 17%"}, {"frequency_cm-1": 205, "symmetry": "Bu (⊥ b)", "relative_intensity": 4, "raman_active": false, "kinetic_energy": "O 52%, Ni 38%"}, {"frequency_cm-1": 205, "symmetry": "Ag", "relative_intensity": null, "raman_active": true, "kinetic_energy": "O 48%, Ni 38%"}, {"frequency_cm-1": 208, "symmetry": "Au (∥ b)", "relative_intensity": 0, "raman_active": false, "kinetic_energy": "O 56%, Ni 40%"}, {"frequency_cm-1": 214, "symmetry": "Bu (⊥ b)", "relative_intensity": 3, "raman_active": false, "kinetic_energy": "Ni 60%, O 28%"}, {"frequency_cm-1": 215, "symmetry": "Bu (⊥ b)", "relative_intensity": 1, "raman_active": false, "kinetic_energy": "O 53%, Ni 35%"}, {"frequency_cm-1": 224, "symmetry": "Ag", "relative_intensity": null, "raman_active": true, "kinetic_energy": "O 84%"}, {"frequency_cm-1": 225, "symmetry": "Bg", "relative_intensity": null, "raman_active": true, "kinetic_energy": "O 52%, Ni 39%"}, {"frequency_cm-1": 226, "symmetry": "Bu (⊥ b)", "relative_intensity": 0, "raman_active": false, "kinetic_energy": "O 74%, P 19%"}, {"frequency_cm-1": 227, "symmetry": "Au (∥ b)", "relative_intensity": 3, "raman_active": false, "kinetic_energy": "O 64%, Ni 27%"}, {"frequency_cm-1": 232, "symmetry": "Bg", "relative_intensity": null, "raman_active": true, "kinetic_energy": "O 61%, Ni 22%, P 17%"}, {"frequency_cm-1": 232, "symmetry": "Ag", "relative_intensity": null, "raman_active": true, "kinetic_energy": "O 57%, Ni 29%"}, {"frequency_cm-1": 241, "symmetry": "Au (∥ b)", "relative_intensity": 0, "raman_active": false, "kinetic_energy": "O 74%, Ni 16%"}, {"frequency_cm-1": 256, "symmetry": "Ag", "relative_intensity": null, "raman_active": true, "kinetic_energy": "O 57%, Ni 24%, P 19%"}, {"frequency_cm-1": 258, "symmetry": "Bg", "relative_intensity": null, "raman_active": true, "kinetic_energy": "O 69%, Ni 23%"}, {"frequency_cm-1": 259, "symmetry": "Bu (⊥ b)", "relative_intensity": 2, "raman_active": false, "kinetic_energy": "O 81%, P 17%"}, {"frequency_cm-1": 260, "symmetry": "Au (∥ b)", "relative_intensity": 4, "raman_active": false, "kinetic_energy": "O 56%, Ni 25%, P 19%"}, {"frequency_cm-1": 265, "symmetry": "Bu (⊥ b)", "relative_intensity": 3, "raman_active": false, "kinetic_energy": "O 67%, Ni 25%"}, {"frequency_cm-1": 266, "symmetry": "Ag", "relative_intensity": null, "raman_active": true, "kinetic_energy": "O 76%"}, {"frequency_cm-1": 274, "symmetry": "Au (∥ b)", "relative_intensity": 0, "raman_active": false, "kinetic_energy": "O 70%, Ni 17%"}, {"frequency_cm-1": 280, "symmetry": "Bu (⊥ b)", "relative_intensity": 0, "raman_active": false, "kinetic_energy": "O 66%, Ni 17%, P 17%"}, {"frequency_cm-1": 284, "symmetry": "Bg", "relative_intensity": null, "raman_active": true, "kinetic_energy": "O 82%"}, {"frequency_cm-1": 291, "symmetry": "Au (∥ b)", "relative_intensity": 0, "raman_active": false, "kinetic_energy": "O 90%"}, {"frequency_cm-1": 292, "symmetry": "Ag", "relative_intensity": null, "raman_active": true, "kinetic_energy": "O 66%, P 18%, Ni 16%"}, {"frequency_cm-1": 295, "symmetry": "Bg", "relative_intensity": null, "raman_active": true, "kinetic_energy": "O 71%, P 15%"}, {"frequency_cm-1": 297, "symmetry": "Bg", "relative_intensity": null, "raman_active": true, "kinetic_energy": "O 70%, Ni 17%"}, {"frequency_cm-1": 300, "symmetry": "Ag", "relative_intensity": null, "raman_active": true, "kinetic_energy": "O 83%"}, {"frequency_cm-1": 304, "symmetry": "Au (∥ b)", "relative_intensity": 2, "raman_active": false, "kinetic_energy": "O 54%, Ni 23%, P 23%"}, {"frequency_cm-1": 307, "symmetry": "Bu (⊥ b)", "relative_intensity": 3, "raman_active": false, "kinetic_energy": "O 77%, P 16%"}, {"frequency_cm-1": 308, "symmetry": "Ag", "relative_intensity": null, "raman_active": true, "kinetic_energy": "O 79%"}, {"frequency_cm-1": 310, "symmetry": "Au (∥ b)", "relative_intensity": 0, "raman_active": false, "kinetic_energy": "O 82%"}, {"frequency_cm-1": 311, "symmetry": "Au (∥ b)", "relative_intensity": 2, "raman_active": false, "kinetic_energy": "O 84%"}, {"frequency_cm-1": 319, "symmetry": "Ag", "relative_intensity": null, "raman_active": true, "kinetic_energy": "O 85%"}, {"frequency_cm-1": 323, "symmetry": "Bg", "relative_intensity": null, "raman_active": true, "kinetic_energy": "O 74%, P 21%"}, {"frequency_cm-1": 326, "symmetry": "Bu (⊥ b)", "relative_intensity": 7, "raman_active": false, "kinetic_energy": "O 84%"}, {"frequency_cm-1": 331, "symmetry": "Bg", "relative_intensity": null, "raman_active": true, "kinetic_energy": "O 79%, P 17%"}, {"frequency_cm-1": 332, "symmetry": "Bu (⊥ b)", "relative_intensity": 3, "raman_active": false, "kinetic_energy": "O 86%"}, {"frequency_cm-1": 345, "symmetry": "Bu (⊥ b)", "relative_intensity": 0, "raman_active": false, "kinetic_energy": "O 89%"}, {"frequency_cm-1": 354, "symmetry": "Bg", "relative_intensity": null, "raman_active": true, "kinetic_energy": "O 87%"}, {"frequency_cm-1": 358, "symmetry": "Au (∥ b)", "relative_intensity": 3, "raman_active": false, "kinetic_energy": "O 84%"}, {"frequency_cm-1": 362, "symmetry": "Ag", "relative_intensity": null, "raman_active": true, "kinetic_energy": "O 77%, P 21%"}, {"frequency_cm-1": 370, "symmetry": "Bu (⊥ b)", "relative_intensity": 5, "raman_active": false, "kinetic_energy": "O 79%"}, {"frequency_cm-1": 374, "symmetry": "Bg", "relative_intensity": null, "raman_active": true, "kinetic_energy": "O 88%"}, {"frequency_cm-1": 378, "symmetry": "Ag", "relative_intensity": null, "raman_active": true, "kinetic_energy": "O 81%"}, {"frequency_cm-1": 380, "symmetry": "Au (∥ b)", "relative_intensity": 2, "raman_active": false, "kinetic_energy": "O 90%"}, {"frequency_cm-1": 387, "symmetry": "Au (∥ b)", "relative_intensity": 0, "raman_active": false, "kinetic_energy": "O 78%, P 16%"}, {"frequency_cm-1": 391, "symmetry": "Ag", "relative_intensity": null, "raman_active": true, "kinetic_energy": "O 88%"}, {"frequency_cm-1": 398, "symmetry": "Bg", "relative_intensity": null, "raman_active": true, "kinetic_energy": "O 85%"}, {"frequency_cm-1": 401, "symmetry": "Bu (⊥ b)", "relative_intensity": 0, "raman_active": false, "kinetic_energy": "O 85%"}, {"frequency_cm-1": 407, "symmetry": "Ag", "relative_intensity": null, "raman_active": true, "kinetic_energy": "O 85%"}, {"frequency_cm-1": 408, "symmetry": "Bg", "relative_intensity": null, "raman_active": true, "kinetic_energy": "O 87%"}, {"frequency_cm-1": 414, "symmetry": "Bu (⊥ b)", "relative_intensity": 15, "raman_active": false, "kinetic_energy": "O 62%, P 37%"}, {"frequency_cm-1": 423, "symmetry": "Au (∥ b)", "relative_intensity": 3, "raman_active": false, "kinetic_energy": "O 74%, P 26%"}, {"frequency_cm-1": 424, "symmetry": "Bg", "relative_intensity": null, "raman_active": true, "kinetic_energy": "O 65%, P 33%"}, {"frequency_cm-1": 429, "symmetry": "Ag", "relative_intensity": null, "raman_active": true, "kinetic_energy": "O 71%, P 29%"}, {"frequency_cm-1": 432, "symmetry": "Bu (⊥ b)", "relative_intensity": 15, "raman_active": false, "kinetic_energy": "O 76%, P 23%"}, {"frequency_cm-1": 435, "symmetry": "Au (∥ b)", "relative_intensity": 6, "raman_active": false, "kinetic_energy": "O 74%, P 25%"}, {"frequency_cm-1": 446, "symmetry": "Bu (⊥ b)", "relative_intensity": 1, "raman_active": false, "kinetic_energy": "O 68%, P 31%"}, {"frequency_cm-1": 455, "symmetry": "Bg", "relative_intensity": null, "raman_active": true, "kinetic_energy": "O 77%, P 23%"}, {"frequency_cm-1": 456, "symmetry": "Au (∥ b)", "relative_intensity": 18, "raman_active": false, "kinetic_energy": "O 74%, P 26%"}, {"frequency_cm-1": 458, "symmetry": "Ag", "relative_intensity": null, "raman_active": true, "kinetic_energy": "O 66%, P 32%"}, {"frequency_cm-1": 460, "symmetry": "Ag", "relative_intensity": null, "raman_active": true, "kinetic_energy": "O 72%, P 27%"}, {"frequency_cm-1": 461, "symmetry": "Bu (⊥ b)", "relative_intensity": 31, "raman_active": false, "kinetic_energy": "O 75%, P 23%"}, {"frequency_cm-1": 463, "symmetry": "Au (∥ b)", "relative_intensity": 1, "raman_active": false, "kinetic_energy": "O 73%, P 27%"}, {"frequency_cm-1": 467, "symmetry": "Bu (⊥ b)", "relative_intensity": 4, "raman_active": false, "kinetic_energy": "O 83%, P 16%"}, {"frequency_cm-1": 467, "symmetry": "Bg", "relative_intensity": null, "raman_active": true, "kinetic_energy": "O 74%, P 25%"}, {"frequency_cm-1": 470, "symmetry": "Au (∥ b)", "relative_intensity": 0, "raman_active": false, "kinetic_energy": "O 75%, P 23%"}, {"frequency_cm-1": 475, "symmetry": "Bg", "relative_intensity": null, "raman_active": true, "kinetic_energy": "O 68%, P 31%"}, {"frequency_cm-1": 475, "symmetry": "Ag", "relative_intensity": null, "raman_active": true, "kinetic_energy": "O 86%"}, {"frequency_cm-1": 484, "symmetry": "Au (∥ b)", "relative_intensity": 0, "raman_active": false, "kinetic_energy": "O 74%, P 25%"}, {"frequency_cm-1": 492, "symmetry": "Ag", "relative_intensity": null, "raman_active": true, "kinetic_energy": "O 67%, P 32%"}, {"frequency_cm-1": 495, "symmetry": "Bu (⊥ b)", "relative_intensity": 28, "raman_active": false, "kinetic_energy": "O 73%, P 26%"}, {"frequency_cm-1": 503, "symmetry": "Au (∥ b)", "relative_intensity": 7, "raman_active": false, "kinetic_energy": "O 75%, P 24%"}, {"frequency_cm-1": 504, "symmetry": "Bg", "relative_intensity": null, "raman_active": true, "kinetic_energy": "O 68%, P 31%"}, {"frequency_cm-1": 505, "symmetry": "Ag", "relative_intensity": null, "raman_active": true, "kinetic_energy": "O 75%, P 24%"}, {"frequency_cm-1": 514, "symmetry": "Bu (⊥ b)", "relative_intensity": 2, "raman_active": false, "kinetic_energy": "O 68%, P 32%"}, {"frequency_cm-1": 518, "symmetry": "Bg", "relative_intensity": null, "raman_active": true, "kinetic_energy": "O 73%, P 26%"}, {"frequency_cm-1": 531, "symmetry": "Bu (⊥ b)", "relative_intensity": 8, "raman_active": false, "kinetic_energy": "O 75%, P 23%"}, {"frequency_cm-1": 531, "symmetry": "Ag", "relative_intensity": null, "raman_active": true, "kinetic_energy": "O 62%, P 36%"}, {"frequency_cm-1": 535, "symmetry": "Bg", "relative_intensity": null, "raman_active": true, "kinetic_energy": "O 69%, P 30%"}, {"frequency_cm-1": 537, "symmetry": "Au (∥ b)", "relative_intensity": 8, "raman_active": false, "kinetic_energy": "O 61%, P 38%"}, {"frequency_cm-1": 547, "symmetry": "Bu (⊥ b)", "relative_intensity": 7, "raman_active": false, "kinetic_energy": "O 60%, P 38%"}, {"frequency_cm-1": 548, "symmetry": "Ag", "relative_intensity": null, "raman_active": true, "kinetic_energy": "O 68%, P 31%"}, {"frequency_cm-1": 552, "symmetry": "Bg", "relative_intensity": null, "raman_active": true, "kinetic_energy": "O 67%, P 31%"}, {"frequency_cm-1": 560, "symmetry": "Au (∥ b)", "relative_intensity": 0, "raman_active": false, "kinetic_energy": "O 68%, P 30%"}, {"frequency_cm-1": 570, "symmetry": "Ag", "relative_intensity": null, "raman_active": true, "kinetic_energy": "O 72%, P 27%"}, {"frequency_cm-1": 575, "symmetry": "Bg", "relative_intensity": null, "raman_active": true, "kinetic_energy": "O 74%, P 24%"}, {"frequency_cm-1": 583, "symmetry": "Bu (⊥ b)", "relative_intensity": 4, "raman_active": false, "kinetic_energy": "O 70%, P 29%"}, {"frequency_cm-1": 589, "symmetry": "Au (∥ b)", "relative_intensity": 1, "raman_active": false, "kinetic_energy": "O 70%, P 28%"}, {"frequency_cm-1": 637, "symmetry": "Au (∥ b)", "relative_intensity": 0, "raman_active": false, "kinetic_energy": "O 60%, P 40%"}, {"frequency_cm-1": 643, "symmetry": "Bu (⊥ b)", "relative_intensity": 1, "raman_active": false, "kinetic_energy": "O 51%, P 48%"}, {"frequency_cm-1": 652, "symmetry": "Ag", "relative_intensity": null, "raman_active": true, "kinetic_energy": "O 63%, P 37%"}, {"frequency_cm-1": 667, "symmetry": "Bg", "relative_intensity": null, "raman_active": true, "kinetic_energy": "O 52%, P 47%"}, {"frequency_cm-1": 683, "symmetry": "Au (∥ b)", "relative_intensity": 0, "raman_active": false, "kinetic_energy": "O 56%, P 44%"}, {"frequency_cm-1": 687, "symmetry": "Bu (⊥ b)", "relative_intensity": 12, "raman_active": false, "kinetic_energy": "O 65%, P 35%"}, {"frequency_cm-1": 693, "symmetry": "Ag", "relative_intensity": null, "raman_active": true, "kinetic_energy": "P 53%, O 47%"}, {"frequency_cm-1": 697, "symmetry": "Bg", "relative_intensity": null, "raman_active": true, "kinetic_energy": "O 64%, P 35%"}, {"frequency_cm-1": 716, "symmetry": "Au (∥ b)", "relative_intensity": 23, "raman_active": false, "kinetic_energy": "P 52%, O 48%", "motion": "stretches P–O"}, {"frequency_cm-1": 720, "symmetry": "Bu (⊥ b)", "relative_intensity": 9, "raman_active": false, "kinetic_energy": "P 51%, O 48%", "motion": "stretches P–O"}, {"frequency_cm-1": 726, "symmetry": "Ag", "relative_intensity": null, "raman_active": true, "kinetic_energy": "P 50%, O 50%", "motion": "stretches P–O"}, {"frequency_cm-1": 728, "symmetry": "Bg", "relative_intensity": null, "raman_active": true, "kinetic_energy": "P 56%, O 44%", "motion": "stretches P–O"}, {"frequency_cm-1": 744, "symmetry": "Ag", "relative_intensity": null, "raman_active": true, "kinetic_energy": "P 51%, O 49%", "motion": "stretches P–O"}, {"frequency_cm-1": 746, "symmetry": "Bg", "relative_intensity": null, "raman_active": true, "kinetic_energy": "O 50%, P 50%", "motion": "stretches P–O"}, {"frequency_cm-1": 755, "symmetry": "Au (∥ b)", "relative_intensity": 1, "raman_active": false, "kinetic_energy": "P 56%, O 44%", "motion": "stretches P–O"}, {"frequency_cm-1": 756, "symmetry": "Bu (⊥ b)", "relative_intensity": 25, "raman_active": false, "kinetic_energy": "O 52%, P 48%", "motion": "stretches P–O"}, {"frequency_cm-1": 785, "symmetry": "Au (∥ b)", "relative_intensity": 2, "raman_active": false, "kinetic_energy": "P 61%, O 39%", "motion": "stretches P–O"}, {"frequency_cm-1": 787, "symmetry": "Ag", "relative_intensity": null, "raman_active": true, "kinetic_energy": "P 57%, O 43%", "motion": "stretches P–O"}, {"frequency_cm-1": 787, "symmetry": "Bu (⊥ b)", "relative_intensity": 6, "raman_active": false, "kinetic_energy": "P 68%, O 32%", "motion": "stretches P–O"}, {"frequency_cm-1": 790, "symmetry": "Bg", "relative_intensity": null, "raman_active": true, "kinetic_energy": "P 62%, O 37%", "motion": "stretches P–O"}, {"frequency_cm-1": 924, "symmetry": "Ag", "relative_intensity": null, "raman_active": true, "kinetic_energy": "O 83%, P 17%", "motion": "stretches P–O"}, {"frequency_cm-1": 932, "symmetry": "Bg", "relative_intensity": null, "raman_active": true, "kinetic_energy": "O 77%, P 23%", "motion": "stretches P–O"}, {"frequency_cm-1": 935, "symmetry": "Au (∥ b)", "relative_intensity": 22, "raman_active": false, "kinetic_energy": "O 80%, P 20%", "motion": "stretches P–O"}, {"frequency_cm-1": 951, "symmetry": "Bu (⊥ b)", "relative_intensity": 100, "raman_active": false, "kinetic_energy": "O 69%, P 31%", "motion": "stretches P–O"}, {"frequency_cm-1": 953, "symmetry": "Ag", "relative_intensity": null, "raman_active": true, "kinetic_energy": "O 69%, P 31%", "motion": "stretches P–O"}, {"frequency_cm-1": 985, "symmetry": "Bu (⊥ b)", "relative_intensity": 77, "raman_active": false, "kinetic_energy": "O 79%, P 21%", "motion": "stretches P–O"}, {"frequency_cm-1": 988, "symmetry": "Bg", "relative_intensity": null, "raman_active": true, "kinetic_energy": "O 74%, P 26%", "motion": "stretches P–O"}, {"frequency_cm-1": 991, "symmetry": "Au (∥ b)", "relative_intensity": 35, "raman_active": false, "kinetic_energy": "O 73%, P 27%", "motion": "stretches P–O"}, {"frequency_cm-1": 1013, "symmetry": "Bu (⊥ b)", "relative_intensity": 12, "raman_active": false, "kinetic_energy": "O 76%, P 24%", "motion": "stretches P–O"}, {"frequency_cm-1": 1026, "symmetry": "Bg", "relative_intensity": null, "raman_active": true, "kinetic_energy": "O 76%, P 24%", "motion": "stretches P–O"}, {"frequency_cm-1": 1031, "symmetry": "Ag", "relative_intensity": null, "raman_active": true, "kinetic_energy": "O 75%, P 25%", "motion": "stretches P–O"}, {"frequency_cm-1": 1041, "symmetry": "Au (∥ b)", "relative_intensity": 23, "raman_active": false, "kinetic_energy": "O 73%, P 27%", "motion": "stretches P–O"}, {"frequency_cm-1": 1063, "symmetry": "Bu (⊥ b)", "relative_intensity": 32, "raman_active": false, "kinetic_energy": "O 81%, P 19%", "motion": "stretches P–O"}, {"frequency_cm-1": 1068, "symmetry": "Bg", "relative_intensity": null, "raman_active": true, "kinetic_energy": "O 82%, P 18%", "motion": "stretches P–O"}, {"frequency_cm-1": 1073, "symmetry": "Au (∥ b)", "relative_intensity": 4, "raman_active": false, "kinetic_energy": "O 92%", "motion": "stretches P–O"}, {"frequency_cm-1": 1074, "symmetry": "Ag", "relative_intensity": null, "raman_active": true, "kinetic_energy": "O 88%", "motion": "stretches P–O"}, {"frequency_cm-1": 1078, "symmetry": "Bu (⊥ b)", "relative_intensity": 11, "raman_active": false, "kinetic_energy": "O 96%", "motion": "stretches P–O"}, {"frequency_cm-1": 1085, "symmetry": "Au (∥ b)", "relative_intensity": 32, "raman_active": false, "kinetic_energy": "O 82%, P 18%", "motion": "stretches P–O"}, {"frequency_cm-1": 1089, "symmetry": "Ag", "relative_intensity": null, "raman_active": true, "kinetic_energy": "O 85%", "motion": "stretches P–O"}, {"frequency_cm-1": 1090, "symmetry": "Bg", "relative_intensity": null, "raman_active": true, "kinetic_energy": "O 92%", "motion": "stretches P–O"}, {"frequency_cm-1": 1169, "symmetry": "Au (∥ b)", "relative_intensity": 15, "raman_active": false, "kinetic_energy": "O 79%, P 21%", "motion": "stretches P–O"}, {"frequency_cm-1": 1169, "symmetry": "Ag", "relative_intensity": null, "raman_active": true, "kinetic_energy": "O 78%, P 22%", "motion": "stretches P–O"}, {"frequency_cm-1": 1173, "symmetry": "Bg", "relative_intensity": null, "raman_active": true, "kinetic_energy": "O 78%, P 22%", "motion": "stretches P–O"}, {"frequency_cm-1": 1176, "symmetry": "Bu (⊥ b)", "relative_intensity": 9, "raman_active": false, "kinetic_energy": "O 79%, P 21%", "motion": "stretches P–O"}, {"frequency_cm-1": 1179, "symmetry": "Ag", "relative_intensity": null, "raman_active": true, "kinetic_energy": "O 79%, P 21%", "motion": "stretches P–O"}, {"frequency_cm-1": 1179, "symmetry": "Bu (⊥ b)", "relative_intensity": 13, "raman_active": false, "kinetic_energy": "O 76%, P 24%", "motion": "stretches P–O"}, {"frequency_cm-1": 1179, "symmetry": "Au (∥ b)", "relative_intensity": 0, "raman_active": false, "kinetic_energy": "O 79%, P 21%", "motion": "stretches P–O"}, {"frequency_cm-1": 1189, "symmetry": "Bg", "relative_intensity": null, "raman_active": true, "kinetic_energy": "O 76%, P 24%", "motion": "stretches P–O"}, {"frequency_cm-1": 1265, "symmetry": "Ag", "relative_intensity": null, "raman_active": true, "kinetic_energy": "O 61%, P 39%", "motion": "stretches P–O"}, {"frequency_cm-1": 1268, "symmetry": "Au (∥ b)", "relative_intensity": 29, "raman_active": false, "kinetic_energy": "O 61%, P 39%", "motion": "stretches P–O"}, {"frequency_cm-1": 1276, "symmetry": "Bu (⊥ b)", "relative_intensity": 3, "raman_active": false, "kinetic_energy": "O 60%, P 40%", "motion": "stretches P–O"}, {"frequency_cm-1": 1282, "symmetry": "Bg", "relative_intensity": null, "raman_active": true, "kinetic_energy": "O 60%, P 40%", "motion": "stretches P–O"}, {"frequency_cm-1": 1309, "symmetry": "Bu (⊥ b)", "relative_intensity": 58, "raman_active": false, "kinetic_energy": "O 60%, P 40%", "motion": "stretches P–O"}, {"frequency_cm-1": 1311, "symmetry": "Au (∥ b)", "relative_intensity": 4, "raman_active": false, "kinetic_energy": "O 60%, P 40%", "motion": "stretches P–O"}, {"frequency_cm-1": 1319, "symmetry": "Bg", "relative_intensity": null, "raman_active": true, "kinetic_energy": "O 59%, P 41%", "motion": "stretches P–O"}, {"frequency_cm-1": 1324, "symmetry": "Ag", "relative_intensity": null, "raman_active": true, "kinetic_energy": "O 60%, P 40%", "motion": "stretches P–O"}, {"frequency_cm-1": 1339, "symmetry": "Ag", "relative_intensity": null, "raman_active": true, "kinetic_energy": "O 56%, P 44%", "motion": "stretches P–O"}, {"frequency_cm-1": 1340, "symmetry": "Bg", "relative_intensity": null, "raman_active": true, "kinetic_energy": "O 56%, P 44%", "motion": "stretches P–O"}, {"frequency_cm-1": 1344, "symmetry": "Bu (⊥ b)", "relative_intensity": 61, "raman_active": false, "kinetic_energy": "O 56%, P 44%", "motion": "stretches P–O"}, {"frequency_cm-1": 1347, "symmetry": "Au (∥ b)", "relative_intensity": 36, "raman_active": false, "kinetic_energy": "O 55%, P 45%", "motion": "stretches P–O"}, {"frequency_cm-1": 1349, "symmetry": "Ag", "relative_intensity": null, "raman_active": true, "kinetic_energy": "O 56%, P 44%", "motion": "stretches P–O"}, {"frequency_cm-1": 1384, "symmetry": "Au (∥ b)", "relative_intensity": 0, "raman_active": false, "kinetic_energy": "O 57%, P 43%", "motion": "stretches P–O"}, {"frequency_cm-1": 1396, "symmetry": "Bg", "relative_intensity": null, "raman_active": true, "kinetic_energy": "O 56%, P 44%", "motion": "stretches P–O"}, {"frequency_cm-1": 1397, "symmetry": "Bu (⊥ b)", "relative_intensity": 11, "raman_active": false, "kinetic_energy": "O 57%, P 43%", "motion": "stretches P–O"}]}, "structure": {"cell": {"a": 9.407, "b": 8.044, "c": 13.187, "beta": 123.54}, "sites": [["Ni", "4e", 0.2473, 0.0147, 0.2806], ["P", "4e", 0.1367, 0.1131, 0.8251], ["P", "4e", 0.3153, 0.6123, 0.2552], ["P", "4e", 0.3307, 0.6256, 0.0428], ["P", "4e", 0.3307, 0.5003, 0.5729], ["O", "4e", 0.0113, 0.5799, 0.6675], ["O", "4e", 0.1504, 0.242, 0.264], ["O", "4e", 0.1702, 0.5533, 0.2693], ["O", "4e", 0.2274, 0.5412, 0.9244], ["O", "4e", 0.2465, 0.071, 0.1281], ["O", "4e", 0.2515, 0.568, 0.1209], ["O", "4e", 0.2751, 0.6793, 0.5205], ["O", "4e", 0.3075, 0.1045, 0.9643], ["O", "4e", 0.3655, 0.7135, 0.7897], ["O", "4e", 0.4675, 0.0134, 0.8374], ["O", "4e", 0.4822, 0.118, 0.3797]], "relaxed_in": "r²SCAN+U (U = 2.4 eV on Ni)", "starting_structure": "a measured one from the Crystallography Open Database"}, "ground_state": {"method": "r²SCAN+U", "program": "dft", "energy_above_hull_meV_per_atom": 0, "magnetic_order": "ferromagnetic", "kind_of_order_is_decided_in_this_method": false}, "notes_on_the_results": {"notes": ["The Born charges, as means over directions and each element's atoms, are 2.35 for Ni, 3.61 for P and −1.53 for O. A line's dipole needn't follow from the mean Born charges, since their principal values run from −3.36 to −0.82 for O.", "The remaining notes are on the crystal's structure and ground state.", "The magnetic order is undecided, since the lowest states are too close to rank with confidence."]}, "run_times": {"this_property": ["r²SCAN+U finite-difference Γ-point phonons with their ground state (64 atoms, 12 k-points, spin-polarised): 68 min on 16 vCPUs (Intel Xeon).", "r²SCAN+U single point with Berry-phase polarisation, 97 runs (64 atoms, 18 k-points, spin-polarised): 35 s to 2.8 min each on 16 vCPUs, summing to 2.1 h.", "HSE06 single point (64 atoms, 4 k-points, spin-polarised): 54 s on 16 vCPUs (AMD EPYC).", "HSE06 DFPT permittivity and Born charges with their ground state (64 atoms, 4 k-points, further k-points of its own for the field's response, spin-polarised): 15 min on 32 vCPUs (Intel Xeon).", "Together these used 60 vCPU-hours."]}}